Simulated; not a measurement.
{"material": "amorphous Ge₃₄Te₄₂Se₂₄", "family": "selector and phase-change alloys", "design": {"base": "Te", "second": "Ge", "second_percent": 34, "third": "Se", "third_percent": 24, "fourth": null, "fourth_percent": 0}, "nominal_atomic_percent": {"Ge": 34.0, "Se": 24.0, "Te": 42.0}, "method": "One cell of this glass, which learned potentials quenched from the melt and DFT then relaxed. One cell's values scatter about the glass's. The melts were cooled under a load, which was chosen to bring six trial glasses near their measured densities. So fast a quench leaves more disorder than a real glass has, and the composition may really crystallise or unmix. VASP then calculated the cells in r²SCAN+rVV10 at one k-point, without spin. A cell counts as relaxed if no force is over 0.15 eV/Å. A learned potential proposes how the ions follow a strain or a field, and directions in which it slides are pinned. That can leave one cell's modulus a fifth too high. The moduli are Voigt's averages, an upper bound. Neighbours are counted within 0.4 Å of the sum of their covalent radii but not across four-membered rings, and their means are over the atoms. The mean bond length averages each kind of bond's median. The formation energy is from the elements' crystals and molecules, whose runs had their own cutoff and k-meshes, with no correction. The electrons' responses are plain r²SCAN's. The spectrum is of independent electrons on a finer mesh, with the empty bands raised by HSE06's shift. Tauc's line is fitted where α is 100,000 to 400,000 per cm. The index is at 1550 nm, from that spectrum alone. The index leaves out the defects' absorption, below the Tauc gap or under 0.25 eV in r²SCAN. A nearly gapless cell's index can be a fifth from the others'.", "check_against_measurements": {"summary": "Against measurements on chalcogenide films and glasses, this method's mean error, and its root-mean-square error in a change, were: density 3% low and 4% (32 cases, and 1 with no value); Young's modulus 14% low and 20% (32 cases); index 7% high and 11% (18 cases); dielectric constant κ 4% high and 24% (8 cases, and 2 with no value); Tauc gap 22% low and 29% (27 cases). Over amorphous materials of all sorts, they were 1% high and 2% for 50 bond lengths, and 1% high and 13% for 53 coordination numbers. Between like materials the Tauc gap did no better than predicting no change. There were too few cases to judge dielectric constant κ. No formation energy or thermal conductivity was compared.", "properties": {"density": {"bar": "met", "least_change_taken_as_resolved": "10%"}, "Young's modulus": {"bar": "missed, with an error in a change of 20%, against a bar of 13% and 44% for predicting no change", "least_change_taken_as_resolved": "22%"}, "refractive index": {"bar": "missed, with an error in a change of 11%, against a bar of 3.5% and 22% for predicting no change", "least_change_taken_as_resolved": "13%"}, "mean bond length": {"bar": "missed, with an error in a change of 2.7% among films, against a bar of 2% and 22% for predicting no change", "least_change_taken_as_resolved": "4%"}, "mean coordination number": {"bar": "missed, with an error in a change of 13% (15% among films), against a bar of 10% and 69% for predicting no change", "least_change_taken_as_resolved": "17%"}}, "failed": {"Tauc gap, between like materials": "an error in a change of 29%, against a bar of 9% and 24% for predicting no change"}}, "atoms_in_the_cell": {"Ge": 34, "Se": 24, "Te": 42}, "density_g_per_cm3": 4.941, "youngs_modulus_gpa": 19.381, "mean_coordination": 2.68, "mean_bond_length_angstrom": 2.564, "formation_energy_ev_per_atom": -0.027, "static_dielectric_constant": 17.17, "refractive_index": 3.567, "tauc_gap_ev": 0.84, "bulk_modulus_gpa": 15.486, "shear_modulus_gpa": 7.504, "electronic_dielectric_constant": 10.844, "hse06_gap_between_levels_at_gamma_ev": 1.04, "failures": [], "structure_from_the_learned_potential": {"cubic_cell_side_angstrom": 14.742, "positions_angstrom": {"Ge": [[3.929, 11.553, 3.932], [0.388, 1.365, 10.812], [7.405, 1.5, 9.678], [13.46, 2.555, 2.452], [0.101, 10.803, 5.487], [10.14, 14.188, 10.524], [0.049, 8.612, 11.164], [8.956, 12.533, 13.288], [5.588, 14.526, 3.72], [6.923, 13.981, 13.944], [9.454, 4.689, 6.605], [7.889, 7.225, 13.921], [10.865, 12.139, 7.881], [13.49, 7.774, 14.616], [2.582, 11.592, 10.152], [9.688, 9.421, 9.946], [4.256, 2.315, 12.911], [9.216, 7.527, 4.488], [11.756, 13.758, 1.238], [5.32, 2.467, 2.427], [10.135, 7.706, 11.677], [3.73, 4.777, 13.088], [6.979, 6.839, 5.328], [5.699, 4.914, 1.758], [8.168, 12.8, 9.891], [14.741, 8.716, 2.535], [3.227, 12.088, 0.798], [8.832, 8.295, 7.835], [3.365, 7.924, 10.484], [2.18, 13.357, 12.085], [5.498, 5.141, 9.004], [0.844, 3.155, 14.269], [6.794, 9.327, 2.121], [9.016, 0.541, 2.236]], "Se": [[3.624, 10.068, 2.074], [4.857, 6.26, 11.459], [8.011, 6.661, 11.592], [9.677, 6.154, 8.499], [2.072, 8.456, 12.384], [9.098, 8.3, 2.31], [12.486, 8.18, 1.996], [7.448, 13.422, 1.583], [6.158, 8.65, 14.538], [0.188, 4.24, 1.59], [1.414, 4.809, 12.654], [9.364, 1.578, 11.065], [10.726, 14.221, 3.448], [3.793, 5.701, 0.517], [6.51, 8.297, 7.157], [11.5, 14.303, 8.623], [10.018, 8.4, 13.959], [1.045, 7.952, 0.56], [6.375, 3.427, 10.545], [3.205, 13.584, 2.765], [10.026, 9.204, 5.984], [11.718, 10.482, 9.401], [11.921, 12.11, 5.807], [8.487, 11.916, 7.718]], "Te": [[7.86, 1.231, 7.121], [4.712, 10.014, 9.805], [10.364, 2.37, 7.229], [7.785, 2.357, 3.668], [4.968, 12.314, 13.573], [2.147, 6.978, 8.364], [14.259, 12.888, 6.962], [14.645, 14.353, 4.218], [14.599, 11.352, 2.946], [3.095, 1.481, 10.564], [10.931, 5.573, 4.64], [1.036, 7.487, 4.605], [12.656, 5.393, 13.951], [2.712, 10.471, 6.117], [5.971, 14.087, 10.255], [14.249, 0.289, 1.401], [13.0, 9.572, 12.766], [10.508, 1.273, 0.119], [13.902, 2.82, 8.962], [7.975, 4.984, 0.489], [5.292, 7.117, 3.381], [11.006, 3.318, 2.068], [14.582, 13.592, 10.691], [13.604, 8.543, 5.939], [11.386, 13.181, 12.541], [11.846, 5.676, 11.349], [2.643, 12.85, 7.731], [13.597, 2.087, 5.089], [2.864, 4.252, 9.114], [4.335, 0.797, 5.881], [9.041, 11.399, 0.879], [2.714, 1.427, 0.071], [14.192, 6.426, 9.851], [6.859, 4.378, 6.125], [6.199, 12.103, 4.943], [6.708, 1.838, 13.833], [1.093, 3.135, 6.959], [3.853, 3.202, 4.631], [0.508, 10.244, 9.237], [7.939, 10.761, 11.541], [1.059, 11.944, 14.17], [13.671, 1.961, 12.946]]}}, "structure_relaxed_by_dft": {"cubic_cell_side_angstrom": 14.84, "positions_angstrom": {"Ge": [[4.019, 12.081, 3.791], [0.191, 1.265, 10.886], [7.373, 1.418, 9.694], [13.68, 2.401, 2.236], [0.084, 10.91, 5.44], [10.074, 14.138, 10.638], [0.146, 8.652, 11.129], [9.013, 12.455, 13.592], [5.5, 0.444, 3.676], [7.095, 14.299, 13.925], [9.42, 4.56, 6.696], [8.122, 7.49, 14.159], [10.828, 12.066, 7.934], [13.731, 7.705, 14.59], [2.563, 11.666, 10.09], [9.677, 9.277, 10.089], [4.784, 2.427, 12.95], [9.138, 7.416, 4.66], [11.524, 13.344, 2.214], [5.657, 2.683, 1.934], [10.17, 7.455, 11.724], [3.909, 4.809, 13.177], [6.881, 6.74, 5.468], [5.59, 5.304, 1.946], [8.114, 12.736, 9.981], [0.031, 8.759, 2.454], [3.392, 12.299, 0.626], [8.788, 8.188, 7.996], [3.42, 7.989, 10.368], [2.197, 13.459, 12.021], [5.093, 4.91, 8.941], [1.034, 3.253, 14.361], [7.671, 10.17, 2.065], [8.672, 0.125, 2.363]], "Se": [[3.954, 10.426, 2.072], [4.83, 6.223, 11.234], [7.989, 6.499, 11.994], [9.614, 6.026, 8.607], [2.209, 8.587, 12.309], [9.191, 8.12, 2.424], [12.667, 8.082, 1.851], [6.945, 13.62, 1.423], [6.653, 9.201, 14.809], [0.141, 4.288, 1.533], [1.541, 5.006, 12.857], [9.252, 1.432, 11.194], [9.9, 13.846, 4.019], [4.234, 6.284, 0.228], [6.472, 8.145, 7.374], [11.467, 14.222, 8.725], [10.323, 8.401, 13.883], [1.153, 8.014, 0.501], [6.498, 3.465, 10.454], [3.09, 13.866, 2.489], [9.942, 9.117, 6.119], [11.668, 10.392, 9.455], [11.919, 12.006, 5.851], [8.461, 11.84, 7.797]], "Te": [[8.018, 1.09, 7.187], [4.676, 10.105, 9.558], [10.449, 2.308, 7.447], [7.899, 2.273, 3.602], [5.004, 12.626, 13.44], [2.097, 7.028, 8.342], [14.225, 12.888, 6.987], [0.01, 14.421, 4.085], [14.522, 11.378, 2.902], [2.845, 1.461, 10.77], [10.846, 5.469, 4.717], [1.045, 7.563, 4.545], [12.849, 5.322, 13.925], [2.75, 10.86, 5.938], [5.914, 14.088, 10.155], [14.574, 0.157, 1.271], [13.18, 9.515, 12.762], [10.5, 0.585, 0.441], [13.744, 2.631, 9.155], [8.201, 5.509, 1.117], [5.107, 7.295, 3.663], [11.158, 2.933, 1.737], [14.643, 13.574, 10.649], [13.757, 8.619, 5.913], [11.367, 13.079, 12.585], [11.974, 5.58, 11.327], [2.471, 13.047, 7.714], [13.759, 2.056, 4.844], [2.481, 4.008, 9.408], [4.356, 1.199, 5.961], [10.02, 11.282, 0.879], [3.105, 1.838, 0.173], [14.452, 6.461, 9.797], [6.846, 4.242, 6.179], [6.113, 12.859, 5.014], [7.166, 3.166, 14.5], [1.179, 3.227, 6.991], [3.414, 3.706, 5.22], [0.466, 10.333, 9.233], [7.96, 10.685, 11.636], [1.206, 12.08, 14.11], [13.976, 1.786, 13.301]]}}, "run_times": ["melt and quench on a learned NEP in LAMMPS, and an anneal on PET-MAD-S 1.6, 6 runs (100 atoms): 987 to 1,031 s each on 4 vCPUs (AMD EPYC).", "r²SCAN+rVV10 relaxation in VASP, 6 runs (100 atoms): 349 to 2,141 s each on 16 vCPUs (AMD EPYC, Intel Xeon).", "r²SCAN response to a field in VASP, 4 runs (100 atoms): 1,348 to 3,605 s each on 16 vCPUs (AMD EPYC, Intel Xeon).", "r²SCAN+rVV10 force constants in VASP, 4 runs (100 atoms): 563 to 855 s each on 16 vCPUs (AMD EPYC, Intel Xeon).", "r²SCAN+rVV10 elastic constants in VASP, 6 runs (100 atoms): 891 to 2,191 s each on 16 vCPUs (AMD EPYC, Intel Xeon).", "HSE06 levels in VASP, 4 runs (100 atoms): 228 to 300 s each on 16 vCPUs (AMD EPYC).", "r²SCAN optical spectrum in VASP, 4 runs (100 atoms): 337 to 842 s each on 16 vCPUs (AMD EPYC, Intel Xeon)."]}